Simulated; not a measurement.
{"formula": "SmPtSn", "space_group": "Pnma", "property": "Mössbauer parameters", "of": {"nucleus": "119Sn"}, "method": {"name": "r²SCAN", "program": "our DFT code", "known_error": "In our tests its isomer shifts missed 27 measured ones by 0.12 mm/s on average, and its splittings were typically a quarter off, and too large for tin(II)."}, "notes": ["The parameters are for atoms at rest. Velocities are for the γ ray of 23.87 keV. The splitting has the sign of eQVzz, for the excited level's tabulated quadrupole moment Q of −132 mb (Stone, IAEA, INDC(NDS)-0833, 2021).", "The isomer shift is against CaSnO₃ or SnO₂, from the density at the nucleus by a straight line that is fitted to the measured shifts of 27 sites. How well it ranks similar crystals hasn't been tested. Any hyperfine field from the 4f moments of Sm is left out.", "Spin–orbit coupling is left out, which can move the gradients at and beside Pt and Sn. In our tests it moved some heavy elements' by next to nothing, and Bi's in Bi₂Se₃ by over half.", "The remaining notes are on the crystal's structure and ground state.", "A real form can lie above another if it is made at high pressure or temperature. DFT can also misrank two forms, as r²SCAN puts rutile above anatase, and hcp Co above bcc.", "Sm is calculated as trivalent, with its 4f electrons held in the core, so their moment and levels are left out. Its PAW file is pslibrary's, regenerated with an added f projector that was set by agreement with VASP.", "The ground state's values with spin–orbit coupling are our DFT code's without it, plus the changes that VASP finds in r²SCAN, since our DFT code can't add it with our PAW files that hold 4f electrons in the core."], "structure": {"cell": {"a": 7.356, "b": 4.591, "c": 8.026}, "sites": [["Sm", "4c", 0.012, 0.25, 0.1961], ["Pt", "4c", 0.288, 0.25, 0.9098], ["Sn", "4c", 0.1773, 0.25, 0.5845]], "relaxed_in": "r²SCAN", "starting_structure": "a calculated one from the Materials Project"}, "values": {"sites": {"Sn": {"isomer_shift_mm_per_s": 1.64, "quadrupole_splitting_mm_per_s": -0.77, "Vzz_1e21_V_per_m2": 9.23, "asymmetry": 0.09, "Vzz_axis": "at 86° to its shortest bond (to Pt)"}}}, "ground_state": {"method": "r²SCAN", "program": "our DFT code", "energy_above_hull_meV_per_atom": 9, "magnetic_order_without_4f_moments": "none"}, "notes_on_the_results": {"notes": ["By Löwdin's projections, Sn's valence shell holds 1.37 s and 3.04 p electrons, of which the p orbital along the axis of Vzz holds 0.97 electrons, and the two across it 1.04 each on average. These counts move charge from anions to cations, so they compare only between sites with like neighbours, and to about 0.03 electron. In our tests an imbalance of under 0.2 electron followed the gradient poorly. In a few test crystals an s electron was worth about +3.6 mm/s of shift, and a p electron −0.4.", "The remaining notes are on the crystal's structure and ground state.", "The crystal lies 9 meV per atom above another structure of this formula, one from the Materials Project in space group P-62m."]}, "run_times": {"this_property": ["Our DFT code, r²SCAN single point with electric field gradients (12 atoms, 672 k-points): 21 s on 16 vCPUs (AMD EPYC).", "Our DFT code, r²SCAN single point with electric field gradients (12 atoms, 320 k-points): 43 s on 4 vCPUs (AMD EPYC).", "Our DFT code, r²SCAN single point (12 atoms, 320 k-points): 67 s on 4 vCPUs (AMD EPYC).", "Together these used 13 vCPU-minutes."]}}